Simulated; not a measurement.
{"formula": "NbVMn", "space_group": "Imma", "property": "magnetocrystalline anisotropy and orbital moments", "method": {"name": "r²SCAN with spin–orbit coupling, in the projected form, by second variation, summed by tetrahedra, without the spins' canting", "program": "dft", "known_error": "On 20 ferromagnetic metals in our tests, given their measured structures and orders, it had the measured easy direction for 16 and the anisotropy constant within a factor of two for 10, but another order can reverse its sign. r²SCAN has no unique form for spins that can tilt. On 60 random magnets with small cells, in the DFT code but with smearing, older PAW data and coarser k-meshes, the spin–orbit part in its multicollinear form, which we trust less, differed from the projected form's by a median of 21%, and had the other sign for 6."}, "notes": ["In the calculated order, spins are opposed in all of the Mn–V pairs at 2.48 Å and in none of the Mn–Mn pairs at 2.53 Å. The real crystal's pattern can be another.", "The anisotropy is for 0 K, and includes the dipolar energy. We haven't tested the orbital moments against measurements.", "The remaining notes are on the crystal's structure and ground state.", "r²SCAN can give a metal moments that are too large, or that the real one lacks, and can choose the wrong order."], "caution": "The crystal's structure or ground state is in some doubt; see the notes after the results.", "structure": {"cell": {"a": 4.947, "b": 5.068, "c": 6.935}, "sites": [["Nb", "4e", 0, 0.25, 0.6271], ["V", "4c", 0.25, 0.25, 0.25], ["Mn", "4a", 0, 0, 0]], "relaxed_in": "r²SCAN", "starting_structure": "a calculated one from the Alexandria database"}, "values": {"anisotropy_constant_MJ_per_m3": 0.81, "anisotropy_energy_meV_per_magnetic_atom": 0.15, "easy_axis": "[1 0 −0.06]", "hard_axis": "b", "direction_is_clear_of_the_k_point_error": true, "orbital_moments_μB": {"spins along [1 0 −0.06]": {"V": -0.023}, "spins along [0.12 0 1]": {"V": -0.017}}}, "ground_state": {"method": "r²SCAN", "program": "dft", "energy_above_hull_meV_per_atom": 48, "magnetic_order": "antiferromagnetic"}, "notes_on_the_results": {"notes": ["Spin–orbit coupling is added to the collinear state by second variation. In r²SCAN the spin moments within atomic spheres are Nb ±0.11; V ±1.01 and 0.00; Mn ±2.18 μB. The magnetic atoms are taken to be those of V and Mn.", "The easiest direction is [1 0 −0.06]. Spins along [0.12 0 1] cost 0.147 meV per magnetic atom more, and along b, the hardest, 0.168. The barrier between the first two is K = 0.81 MJ/m³, to within about 0.01 from the k-points and how they are summed. The order has less symmetry than the crystal, and this is for the domain whose spins are reversed by the shortest step along [1 1 −1] and kept by that along [111].", "In meV per magnetic atom, the energy along [0.12 0 1] less that along [1 0 −0.06] is made of +0.139 from spin–orbit coupling in second variation with smearing, −0.004 from removing the smearing and +0.011 from the dipolar fields between the atoms (without a sample's shape). Half the change in each element's spin–orbit energy is Nb +0.094, V −0.015, Mn +0.060. That splits what two elements cause together equally between them, and would add up to the first part if second order were exact.", "Orbital moments are means over a site's atoms, projected on orthogonalised (Löwdin) atomic orbitals, in second variation, and positive where parallel to the atom's spin.", "The dipolar part is summed over the spin density of the run without spin–orbit coupling. It leaves out each atom's field on itself, taking an atom to be all the points that lie nearest to it.", "In its projected form, r²SCAN sees the spin density only along the direction that is being tested, so a tilt of the spins away from that direction has no exchange field. Symmetry lets the spins cant when they lie along some of these directions. The projected form leaves out the energy of that canting, which can exceed the whole anisotropy, and reverse its sign.", "The finest k-mesh has 2,048 points. The directions' energies are summed on it by tetrahedra, which have no smearing but converge more slowly with the k-mesh. The density, the spin and orbital moments and the elements' shares have a Gaussian smearing of 0.1 eV. The PAW data and the cutoff, of 528 eV, are the defaults of the DFT code.", "The remaining notes are on the crystal's structure and ground state.", "In its magnetic order, a distortion strains the crystal by up to 0.4%, which is averaged out in the structure that is given."]}, "run_times": {"this_property": ["r²SCAN single point (12 atoms, 256 k-points, spin-polarised): 24 s on 8 vCPUs (Intel Xeon).", "NumPy and SciPy, dipolar sum over the spin density: 4 s on 8 vCPUs (Intel Xeon).", "r²SCAN single point with force-theorem magnetic anisotropy, continued from the converged state (12 atoms, 256 k-points, 2,048-point k-mesh for the non-self-consistent bands, spin-polarised): 5.0 min on 8 vCPUs (Intel Xeon).", "Together these used 43 vCPU-minutes."]}}